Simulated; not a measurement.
{"formula": "Nb5Ga3", "space_group": "I4/mcm", "property": "relaxed structure and ground state", "method": {"name": "PBE+D3", "program": "dft", "in_general": "The crystal is relaxed with density functional theory in a plane-wave PAW code, using PBE+D3, with spin. That is PBE, a GGA functional, with the D3(BJ) correction for dispersion forces. DFT starts from a learned potential's guess (PET-MAD or PET-OMat) where that lies near the starting structure, and from the starting structure too where the guess goes far. A few collinear magnetic orders are tried wherever a moment survives, and the relaxation keeps the starting symmetry unless such an order lowers it. All this is at 0 K, for perfectly ordered crystals, without zero-point energy, spin–orbit coupling or a Hubbard U."}, "values": {"volume_Å3_per_atom": 16.43, "density_g_per_cm3": 8.51, "formation_energy_eV_per_atom": -0.364, "band_gap_eV": 0.0, "magnetic_order": "none"}, "structure": {"cell": {"a": 10.241, "c": 5.014}, "sites": [["Nb", "4b", 0, 0.5, 0.25], ["Nb", "16k", 0.0761, 0.2212, 0], ["Ga", "4a", 0, 0, 0.25], ["Ga", "8h", 0.1656, 0.6656, 0]], "relaxed_in": "PBE+D3", "starting_structure": "a calculated one from the Alexandria database", "before_relaxation": {"space_group": "I4/mcm", "cell": {"a": 10.311, "c": 5.068}, "sites": [["Nb", "4b", 0, 0.5, 0.25], ["Nb", "16k", 0.0754, 0.2207, 0], ["Ga", "4a", 0, 0, 0.25], ["Ga", "8h", 0.1652, 0.6652, 0]]}}, "notes_on_the_results": {"notes": ["Relaxed Nb₅Ga₃: space group I4/mcm, 16 atoms in the primitive cell, 16.43 Å³ per atom, 8.51 g/cm³", "Neighbours: Nb1 has 10 Nb (2 at 2.51 and 8 at 3.21 Å) and 4 Ga at 2.71 Å. Nb2 has 6 Ga at 2.70 to 2.91 Å and 9 Nb at 2.93 to 3.39 Å. Ga1 has 2 Ga at 2.51 Å and 8 Nb at 2.70 Å. Ga2 has 10 Nb (4 at 2.71, 2 at 2.73 and 4 at 2.91 Å).", "Formation energy: −0.364 eV per atom, from bcc Nb (space group Im-3m) and α-Ga (space group Cmce).", "Magnetism: no moments. No lower state came from starting with parallel spins.", "Band gap (PBE+D3): none, so it is a metal. The density of states at the Fermi level, averaged over about 0.1 eV, is 0.59 per eV per atom."]}, "run_times": {"this_calculation": ["The learned potential PET-MAD, first guess at the structure, which DFT may not use (16 atoms): 9 s on 4 vCPUs (Intel Xeon).", "PBE+D3 single point, 5 runs (16 atoms): from 7 s (160 k-points, light settings) to 17 s (160 k-points, spin-polarised, light settings) on 4 vCPUs (AMD EPYC), summing to 61 s.", "PBE+D3 relaxation (16 atoms, 160 k-points, 6 steps): 9 s on 16 vCPUs (AMD EPYC).", "PBE+D3 single point with band energies (16 atoms, 160 k-points, bands at 129 k-points): 9 s on 16 vCPUs (AMD EPYC).", "s-dftd3, D3 dispersion energies at several volumes (16 atoms): 1 s on 4 vCPUs (Intel Xeon).", "Together these used 9.5 vCPU-minutes."]}}